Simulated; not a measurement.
{"formula": "Li4CoCr3O8", "space_group": "P2/m", "property": "refractive index and optical absorption", "method": {"name": "r²SCAN+U by independent particles, moved to HSE06's gap, without excitons, local fields, phonons or spin–orbit coupling", "program": "dft", "known_error": "In our test on pyrite, in which so large a shift was set by d levels, this method put the edge of absorption over 1 eV too high."}, "notes": ["In a magnet one shift for all transitions is crude, and those within an ion's own shell, which colour many such crystals, are missing. Its magnetic order, with its orbitals, has less symmetry than the given structure, and so adds to any difference between polarisations. Domains, or warmth, would average that part out.", "The onsets share the error of HSE06's gap. In our tests on 44 magnetic insulators of 3d metals, HSE06 missed the measured gap, mostly an edge of absorption, by 0.7 eV on average, and was usually too wide.", "The remaining notes are on the crystal's structure and ground state.", "In our tests on oxides, the gap in r²SCAN with a U missed measured ones by 0.5 eV on average, and was about as often too wide as too narrow.", "r²SCAN+U can choose the wrong magnetic order, or give one to a crystal that really has none."], "caution": "Some of these results are doubtful; see the notes after them.", "structure": {"cell": {"a": 4.97, "b": 5.761, "c": 5.049, "beta": 109.12}, "sites": [["Li", "1a", 0, 0, 0], ["Li", "1b", 0, 0.5, 0], ["Li", "2j", 0.5, 0.2443, 0], ["Co", "1g", 0.5, 0, 0.5], ["Cr", "1h", 0.5, 0.5, 0.5], ["Cr", "2k", 0, 0.247, 0.5], ["O", "2m", 0.2499, 0, 0.7246], ["O", "2n", 0.2393, 0.5, 0.729], ["O", "4o", 0.2626, 0.2437, 0.2757]], "relaxed_in": "r²SCAN+U (U = 2.3 eV on Co and 1 eV on Cr)", "starting_structure": "a calculated one from the Materials Project"}, "values": {"refractive_index_at_long_wavelengths": 2.07, "electronic_permittivity": 4.28, "refractive_index_at_589_nm": 2.12, "refractive_index_at_589_nm_by_polarisation": {"perpendicular to the ab plane": 2.0, "along b": 2.18, "along a": 2.18}, "birefringence_at_long_wavelengths": 0.163, "birefringence_at_589_nm": 0.184, "abbe_number": 27, "onset_of_direct_absorption_at_1_per_μm_eV": 4.04, "onset_above_band_gap_eV": 0.12, "onset_of_direct_absorption_at_10_per_μm_eV": 4.28, "direct_absorption_at_589_nm_per_μm": 0, "efficiency_of_an_ideal_solar_cell_0.5_μm_thick_by_direct_absorption_percent": 0.0}, "ground_state": {"method": "r²SCAN+U", "program": "dft", "energy_above_hull_meV_per_atom": 5, "magnetic_order": "antiferromagnetic"}, "notes_on_the_results": {"notes": ["The shift to HSE06's gap, of 1.52 eV, is probably set by d or f levels. It would then be false for the other transitions, and this spectrum far from the real one.", "Every transition is moved up by 1.52 eV, which makes the least direct gap 3.99 eV, as in HSE06. The band gap in HSE06 is 3.92 eV, and without phonons nothing is absorbed between the two. The calculated cell, of 32 atoms, is nearly 8 copies of a smaller one, whose bands it folds together, so the least direct gap here may be an indirect gap of that smaller cell.", "The transition across r²SCAN+U's least direct gap is forbidden or nearly so: its Kane energy 2|p|²/m is under 0.01 eV. The first transition at that point whose mean Kane energy is 1 eV or more lies 2.48 eV higher.", "Some polarisation reaches 1 per μm at 4.01 eV, and at 4.13 eV all of them do, a spread of 0.12 eV. The first polarisation lies nearly perpendicular to the bc plane and the last along b, 90° apart.", "Up to 11 eV, the mean ε₂, smoothed by 0.1 eV, has peaks of 2.1 at 4.6 eV, 5.4 at 6.7 eV, 5.4 at 7.4 eV and 6.5 at 8.1 eV.", "If this gap lies between the filled and the empty d levels of Co, HSE06 may overstate it, since in pyrite it sets such levels over 1 eV farther apart than GW does (Zhang and Jiang, 2021, Front. Chem. 9, 747972). The onsets would then be too high, and the index too low."]}, "run_times": {"this_property": ["HSE06 single point with band energies (32 atoms, 36 k-points, bands at 6 k-points, spin-polarised): 52 s on 16 vCPUs (AMD EPYC).", "r²SCAN+U single point with independent-particle optics (32 atoms, 144 k-points, 231 bands, k·p interpolation between the k-points, spin-polarised): 3.5 min on 16 vCPUs (Intel Xeon).", "r²SCAN+U single point with independent-particle optics (32 atoms, 144 k-points, 1 k-point for the optics, 81 empty bands, spin-polarised): 93 s on 16 vCPUs (AMD EPYC).", "Together these used 95 vCPU-minutes."]}}